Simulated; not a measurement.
{"series": "The I2 stacking fault on (0 0 0 1) in hcp Zr, by normal strain", "what_changes": "the normal strain", "about": "These values are gathered from the members' own records, and the series may have further members that aren't given here. A pair of members is compared in the methods that have both. The methods disagree on it if two put it in opposite orders, each by more than any stated margin, and it's otherwise too close to tell if one is within that margin. Signs are counted likewise. A percentage is null where the mean size is within the margin. Agreement between methods doesn't show that they're right.", "quantities": [{"quantity": "the fault's energy, in mJ/m²", "methods_and_checks": [{"for": ["−3% of normal strain", "+3% of normal strain"], "about": "r²SCAN relaxed a member in our DFT code, with plane waves and PAW, and any other functional is a single point on that structure, scaled to its own volume but for HSE06 and TASK. The strain lies along the normal, with the plane's lattice held. Every functional's energy is at r²SCAN's constant normal stress, and counts the work done against that, which is most of the strain's effect, so their agreement on it says little. Against measured intrinsic faults in eight fcc metals, three of them from compilations, the median error was 7% (11 mJ/m²) in r²SCAN, 9% in PBEsol and 21% in RPBE. Other stackings weren't checked, nor any hcp metal but Co. The effect of strain or of carriers hasn't been checked against measurements."}, {"for": ["none"], "about": "r²SCAN relaxed a member in our DFT code, with plane waves and PAW, and any other functional is a single point on that structure, scaled to its own volume but for HSE06 and TASK. Against measured intrinsic faults in eight fcc metals, three of them from compilations, the median error was 7% (11 mJ/m²) in r²SCAN, 9% in PBEsol and 21% in RPBE. Other stackings weren't checked, nor any hcp metal but Co."}], "members": [{"member": "−3% of normal strain", "r2SCAN": 303.0, "PBEsol": 198.0, "RPBE": 240.0, "LDA": 160.0, "r2SCAN in VASP": 305.0}, {"member": "none", "r2SCAN": 286.0, "PBEsol": 207.0, "RPBE": 230.0, "LDA": 180.0}, {"member": "+3% of normal strain", "r2SCAN": 264.0, "PBEsol": 206.0, "RPBE": 215.0, "LDA": 190.0}], "agreement": {"margin": 2.0, "all methods": {"on_each_member's_sign": {"agree": 3, "disagree": 0}, "on_each_pair's_order": {"agree": 0, "disagree": 3}}, "PBEsol against r2SCAN": {"on_each_member's_sign": {"agree": 3, "disagree": 0}, "on_each_pair's_order": {"agree": 0, "disagree": 2, "too_close_to_tell": 1}, "mean_difference": -80.7, "mean_absolute_difference_as_percent_of_the_mean_size": 28.4, "mean_absolute_difference_in_changes_between_members_as_percent_of_their_mean_size": 120.5}, "RPBE against r2SCAN": {"on_each_member's_sign": {"agree": 3, "disagree": 0}, "on_each_pair's_order": {"agree": 3, "disagree": 0}, "mean_difference": -56.0, "mean_absolute_difference_as_percent_of_the_mean_size": 19.7, "mean_absolute_difference_in_changes_between_members_as_percent_of_their_mean_size": 35.9}, "LDA against r2SCAN": {"on_each_member's_sign": {"agree": 3, "disagree": 0}, "on_each_pair's_order": {"agree": 0, "disagree": 3}, "mean_difference": -108.0, "mean_absolute_difference_as_percent_of_the_mean_size": 37.9, "mean_absolute_difference_in_changes_between_members_as_percent_of_their_mean_size": 176.9}}}]}